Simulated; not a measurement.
{"series": "Core levels after a step on several surfaces: N₂H₄ replaces a surface OH with NHNH₂, releasing H₂O", "what_changes": "the surface", "about": "These values are gathered from the members' own records, and the series may have further members that aren't given here. A pair of members is compared in the methods that have both. The methods disagree on it if two put it in opposite orders, each by more than any stated margin, and it's otherwise too close to tell if one is within that margin. Signs are counted likewise. A percentage is null where the mean size is within the margin. Agreement between methods doesn't show that they're right.", "quantities": [{"quantity": "N 1s binding energy from the clean face's vacuum level, in eV", "methods_and_checks": ["Plane-wave PAW DFT in VASP 6.6.1, as the difference of total energies with and without a core hole, corrected on a surface for the hole's periodic images. Each functional takes the same structure, which r²SCAN+rVV10 in our DFT code relaxed, mostly from a learned potential's proposal. Each element's binding energies are tied to one measured line, so the functionals' agreement on their size shows little, and it's their changes between members that test them. The runs have a frozen core, and on our test molecules r²SCAN's 2p shifts of Al, Si, P and S were on average 6 to 7% larger than all-electron PySCF's, by up to 0.6 eV, and some metals' were off by as large a share or more. A small shift whose initial- and final-state parts nearly cancel can be off by a larger one. A member with unlike atoms of an element gives the sort that its note names. Unless the quantity names an element, that atom can be of another element from one member to the next, as the one that binds comes first. Outside metals each face has its own zero, its vacuum level, so a change of binding energy between faces includes that of their potentials, and spectra wouldn't show it as it stands. Members can differ in their site and coverage, and their own records have the known errors."], "members": [{"member": "hydroxylated anatase TiO₂(001), with 4.7 terminal OH per nm²", "note": "1s of N in H3N2, bonded to H and N, and to Ti of the surface", "r²SCAN": 404.76, "HSE06": 404.87, "PBEsol": 404.81}, {"member": "hydroxylated bixbyite In₂O₃(111), with 3.4 bridging OH per nm²", "note": "1s of N in H3N2, bonded to H and N, and to 2 In of the surface", "r²SCAN": 403.3, "HSE06": 403.36, "PBEsol": 403.4}, {"member": "hydroxylated rutile SnO₂(110), with 4.7 terminal OH and 4.7 bridging OH per nm²", "note": "1s of N in H3N2, bonded to H and N, and to Sn of the surface; its own record has a doubt; its sort is unchecked against measurements", "r²SCAN": 404.08, "HSE06": 404.18, "PBEsol": 404.1}, {"member": "hydroxylated wurtzite ZnO(0001), with 5.6 bridging OH per nm²", "note": "1s of N in H3N2, bonded to H and N, and to 2 Zn of the surface; its own record has a doubt", "r²SCAN": 402.11, "HSE06": 402.13, "PBEsol": 402.27}, {"member": "hydroxylated β-Ga₂O₃(010), with 5.8 terminal OH and 5.8 bridging OH per nm²", "note": "1s of N in H3N2, bonded to H and N, and to Ga of the surface; its sort is unchecked against measurements", "r²SCAN": 403.65, "HSE06": 403.72, "PBEsol": 403.76}], "agreement": {"margin": 0.1, "all methods": {"on_each_member's_sign": {"agree": 5, "disagree": 0}, "on_each_pair's_order": {"agree": 10, "disagree": 0}}, "HSE06 against r²SCAN": {"on_each_member's_sign": {"agree": 5, "disagree": 0}, "on_each_pair's_order": {"agree": 10, "disagree": 0}, "mean_difference": 0.072, "mean_absolute_difference_as_percent_of_the_mean_size": 0.0, "mean_absolute_difference_in_changes_between_members_as_percent_of_their_mean_size": 3.6}, "PBEsol against r²SCAN": {"on_each_member's_sign": {"agree": 5, "disagree": 0}, "on_each_pair's_order": {"agree": 10, "disagree": 0}, "mean_difference": 0.088, "mean_absolute_difference_as_percent_of_the_mean_size": 0.0, "mean_absolute_difference_in_changes_between_members_as_percent_of_their_mean_size": 5.6}}}, {"quantity": "shift from the substrate's own line, of a surface atom that the species has changed, in eV", "methods_and_checks": ["Plane-wave PAW DFT in VASP 6.6.1, as the difference of total energies with and without a core hole, corrected on a surface for the hole's periodic images. Each functional takes the same structure, which r²SCAN+rVV10 in our DFT code relaxed, mostly from a learned potential's proposal. Each element's binding energies are tied to one measured line, so the functionals' agreement on their size shows little, and it's their changes between members that test them. The runs have a frozen core, and on our test molecules r²SCAN's 2p shifts of Al, Si, P and S were on average 6 to 7% larger than all-electron PySCF's, by up to 0.6 eV, and some metals' were off by as large a share or more. A small shift whose initial- and final-state parts nearly cancel can be off by a larger one. A member with unlike atoms of an element gives the sort that its note names. Unless the quantity names an element, that atom can be of another element from one member to the next, as the one that binds comes first. Outside metals each face has its own zero, its vacuum level, so a change of binding energy between faces includes that of their potentials, and spectra wouldn't show it as it stands. Members can differ in their site and coverage, and their own records have the known errors."], "members": [{"member": "hydroxylated anatase TiO₂(001), with 4.7 terminal OH per nm²", "note": "2p3/2 of surface Ti bonded to 4 O, and to 2 N of the species", "r²SCAN": -0.69, "HSE06": -0.94, "PBEsol": -0.6}, {"member": "hydroxylated bixbyite In₂O₃(111), with 3.4 bridging OH per nm²", "note": "3d5/2 of surface In bonded to 5 O, and to N of the species", "r²SCAN": 0.32, "HSE06": 0.33, "PBEsol": 0.31}, {"member": "hydroxylated rutile SnO₂(110), with 4.7 terminal OH and 4.7 bridging OH per nm²", "note": "3d5/2 of surface Sn bonded to 5 O, and to N of the species; its own record has a doubt; its sort is unchecked against measurements", "r²SCAN": -0.04, "HSE06": -0.07, "PBEsol": -0.03}, {"member": "hydroxylated wurtzite ZnO(0001), with 5.6 bridging OH per nm²", "note": "2p3/2 of surface Zn bonded to 3 O, and to N of the species; its own record has a doubt. Its polar slab has a field that, by a PBEsol test of one ending, lowers the top's lines against the substrate's own by roughly 0.2 eV, which can be most of a shift.", "r²SCAN": 0.16, "HSE06": 0.21, "PBEsol": 0.15}, {"member": "hydroxylated β-Ga₂O₃(010), with 5.8 terminal OH and 5.8 bridging OH per nm²", "note": "2p3/2 of surface Ga bonded to 3 O, and to N of the species; its sort is unchecked against measurements", "r²SCAN": -0.11, "HSE06": -0.16, "PBEsol": -0.05}], "agreement": {"margin": 0.1, "all methods": {"on_each_member's_sign": {"agree": 3, "disagree": 0, "too_close_to_tell": 2}, "on_each_pair's_order": {"agree": 9, "disagree": 0, "too_close_to_tell": 1}}, "HSE06 against r²SCAN": {"on_each_member's_sign": {"agree": 4, "disagree": 0, "too_close_to_tell": 1}, "on_each_pair's_order": {"agree": 9, "disagree": 0, "too_close_to_tell": 1}, "mean_difference": -0.054, "mean_absolute_difference_as_percent_of_the_mean_size": 29.5, "mean_absolute_difference_in_changes_between_members_as_percent_of_their_mean_size": 28.8}, "PBEsol against r²SCAN": {"on_each_member's_sign": {"agree": 3, "disagree": 0, "too_close_to_tell": 2}, "on_each_pair's_order": {"agree": 9, "disagree": 0, "too_close_to_tell": 1}, "mean_difference": 0.028, "mean_absolute_difference_as_percent_of_the_mean_size": 13.6, "mean_absolute_difference_in_changes_between_members_as_percent_of_their_mean_size": 11.8}}}]}